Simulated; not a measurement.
{"formula": "Cu2ZnSiS4", "space_group": "Pmn2_1", "property": "point defect", "of": {"defect": "Si on Zn's site"}, "method": {"name": "HSE06 supercell at one k-point, with the atoms held where r²SCAN left them after a search in PBEsol, and corrected for its size", "program": "VASP 6.6.1, with our DFT code for the band gap and the permittivities, and pydefect 0.10.1 for the correction", "known_error": "This sort of defect wasn't checked systematically, but donors' levels deeper than 0.1 eV were 0.3 eV from measured ones on average, and anion vacancies' 0.5 eV."}, "notes": ["Charges from +2 to −2 were calculated, in a supercell of 64 atoms whose images lie 11.5 Å apart. There, at one mean-value k-point, away from Γ, VASP relaxed 16 defect structures with PBEsol, and then, with r²SCAN, the best at each charge that the defect held. A relaxation stops, often at its first step in the second functional, once it is predicted to gain under 4 meV more in the first or 8 meV in the second, and that gain is counted. One that runs out of steps may have up to 50 meV left. The size correction (after Kumagai and Oba) uses a static permittivity of 8.2 to 9.2 by axis.", "Only the nearest neighbours are listed, so longer bonds may be left out.", "The remaining notes are on the crystal's structure and ground state.", "r²SCAN puts Cu's and Ag's filled d levels too high, so such a compound's gap is typically 0.6 to 1.1 eV too narrow, and can close."], "caution": "Some of these results are doubtful; see the notes after them.", "structure": {"cell": {"a": 7.311, "b": 6.41, "c": 6.116}, "sites": [["Cu", "4b", 0.248, 0.1717, 0], ["Zn", "2a", 0, 0.3483, 0.4908], ["Si", "2a", 0, 0.6702, 0.9897], ["S", "2a", 0, 0.3553, 0.8738], ["S", "2a", 0, 0.6804, 0.3405], ["S", "4b", 0.2371, 0.8341, 0.8712]], "relaxed_in": "r²SCAN", "starting_structure": "a measured one from the Crystallography Open Database"}, "values": {"host_band_gap_eV": 2.67, "stable_charges": [2, 1, 0, -2], "further_charges_may_be_stable": true, "transition_levels": [{"charges": "+2/+1", "above_valence_band_eV": 0.9, "below_conduction_band_eV": 1.77}, {"charges": "+1/0", "above_valence_band_eV": 0.96, "below_conduction_band_eV": 1.7}, {"charges": "0/-2", "above_valence_band_eV": 2.38, "below_conduction_band_eV": 0.29}]}, "ground_state": {"method": "r²SCAN", "program": "our DFT code", "energy_above_hull_meV_per_atom": 0, "magnetic_order": "none"}, "notes_on_the_results": {"notes": ["VASP then ran HSE06 on five of the defect's structures and on the perfect cell, with the atoms held. Those are the states that were stable in r²SCAN or might become so, and the hybrid hasn't tested any other charge. The valence-band top is the perfect cell's highest level, moved by r²SCAN's step from its k-point to the true top, and the gap of 2.7 eV is HSE06's by our DFT code.", "As the Fermi level rises through the gap, the defect's charge goes from +2 to +1, then 0, then −2. (+2/+1) lies 0.90 eV above the valence-band top and 1.77 eV below the conduction-band bottom. (+1/0) lies 0.96 eV above the valence-band top and 1.70 eV below the conduction-band bottom. (0/−2) lies 2.38 eV above the valence-band top and 0.29 eV below the conduction-band bottom. It takes more than one electron at once, but there the charge −1 lies 0.02 eV higher, so near that a negative U isn't shown.", "Counting from the valence-band top, the study from r²SCAN's energies, in the same gap, has (+2/+1) at 0.91 eV; (+1/0) at 1.09 eV; (0/−1) at 2.29 eV; (−1/−2) at 2.29 eV.", "At a charge of +2, it has 4 S at 2.16 to 2.22 Å, where Zn had 4 S at 2.32 to 2.37 Å. At a charge of +1, with one unpaired electron and 68% of the atoms' spin on one Si and two S, it has 4 S at 2.27 to 2.35 Å, where Zn had 4 S at 2.32 to 2.37 Å. At a charge of 0, it has 4 S at 2.43 to 2.48 Å, where Zn had 4 S at 2.32 to 2.37 Å, and lies 0.4 Å off the site. At a charge of −2, it has 1 Cu at 2.27 Å, 2 S at 2.35 to 2.50 Å and 1 Si at 2.72 Å, where Zn had 4 S at 2.32 to 2.37 Å, and lies 0.6 Å off the site, and one Cu atom has moved 1.1 Å towards the defect's site.", "That near the conduction-band bottom, and at so high a charge, (0/−2) may not lie in the gap at all, given the error of the correction for the cell's size.", "The charge +1 is stable by only 0.03 eV, which is within this method's error, so it may not be stable at all. HSE06 often makes so wide a gap too narrow, by a few tenths of an eV or, in the widest, by over 2 eV, so levels may lie further from one edge or both than is given, and one just inside the true gap may be missed.", "Another form of this crystal is 2 meV per atom lower, so this one may be unstable to a distortion that this supercell can't hold."]}, "run_times": {"this_property": ["Our DFT code, r²SCAN single point (16 atoms, 36 k-points): 14 s on 4 vCPUs (AMD EPYC).", "Our DFT code, HSE06 single point with band energies (16 atoms, 36 k-points, bands at 1 k-point): 91 s on 16 vCPUs (AMD EPYC).", "Our DFT code, r²SCAN single point with band energies (16 atoms, 64 k-points, bands at 4 k-points): 20 s on 4 vCPUs (AMD EPYC).", "Our DFT code, r²SCAN DFPT Γ-point phonons, permittivity and Born charges with their ground state (16 atoms, 54 k-points, 54-point k-mesh for the density and further k-points of its own for the field's response): 68 s on 16 vCPUs (AMD EPYC).", "pydefect, finite-size charge corrections, 19 runs: 2 to 3 s each on 4 vCPUs, summing to 44 s.", "Its runs, timed or not, include those on the perfect crystal, and the semilocal search for the defect's structures."]}}